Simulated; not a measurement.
{"formula": "Ca2Pt3AlGe4", "space_group": "P-4m2", "property": "plasma frequency and Fermi velocity", "method": {"name": "r²SCAN", "program": "The DFT code and BoltzTraP2 26.3.1", "known_error": "In our tests on 28 metals, its plasma frequencies missed the measured ones by 13% in the median and were mostly too high, most of all in the magnets Fe and FeSn, at 1.7 and 2.6 times the measured."}, "notes": ["BoltzTraP2 interpolated the bands from 276 irreducible k-points. The sums over the Fermi surface are at 300 K, without spin–orbit coupling. The plasma frequency is Drude's, unscreened. All electrons are taken to have one mean free path λ, which isn't calculated. Correlations that make electrons heavier are left out."], "values": {"plasma_frequency_eV": 5.01, "rms_fermi_velocity_1e5_m_per_s": 6.8, "resistivity_times_mean_free_path_1e-16_ohm_m2": 14.1, "lowest_plasma_frequency_eV": 3.85, "highest_plasma_frequency_eV": 5.51, "resistivity_times_mean_free_path_along_best_axis_1e-16_ohm_m2": 12.0, "resistivity_times_mean_free_path_along_worst_axis_1e-16_ohm_m2": 21.7}, "structure": {"cell": {"a": 4.175, "c": 10.776}, "sites": [["Ca", "2g", 0, 0.5, 0.2504], ["Pt", "1a", 0, 0, 0], ["Pt", "2g", 0, 0.5, 0.6282], ["Al", "1b", 0.5, 0.5, 0], ["Ge", "1c", 0.5, 0.5, 0.5], ["Ge", "1d", 0, 0, 0.5], ["Ge", "2g", 0, 0.5, 0.8572]], "relaxed_in": "r²SCAN", "starting_structure": "a calculated one from the Alexandria database"}, "ground_state": {"method": "r²SCAN", "program": "dft", "energy_above_hull_meV_per_atom": 84, "magnetic_order": "none"}, "notes_on_the_results": {"notes": ["The plasma frequency is 5.51 eV in the ab plane and 3.85 along c, with a root mean square of 5.01. On their own k-mesh, these sums have 0.39 states per eV and atom at the Fermi level.", "The resistivity times λ is 12.0 × 10⁻¹⁶ Ω m² in the ab plane and 21.7 along c, with a harmonic mean of 14.1."]}, "run_times": {"this_property": ["r²SCAN single point with band energies (10 atoms, 256 k-points, bands at 50 k-points): 21 s on 4 vCPUs (AMD EPYC).", "r²SCAN single point with band energies, 4 runs (10 atoms, 256 k-points): from 12 s (bands at 276 k-points) to 48 s (bands at 320 k-points) on 16 vCPUs (Intel Xeon), summing to 2.0 min.", "BoltzTraP2, band interpolation and Boltzmann transport, 3 runs (10 atoms, 7 bands): from 5 s (50 irreducible k-points) to 6 s (276 irreducible k-points) on 4 vCPUs (AMD EPYC), summing to 17 s.", "Together these used 34 vCPU-minutes."]}}